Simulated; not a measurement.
{"material": "amorphous Hf₇₀Si₁₉Al₁₁ oxide", "family": "amorphous high-κ oxides", "design": {"base": "Hf", "second": "Si", "second_percent": 19, "third": "Al", "third_percent": 11, "fourth": null, "fourth_percent": 0, "nitrogen": 0}, "nominal_atomic_percent": {"Al": 3.74, "Hf": 23.77, "O": 66.04, "Si": 6.45}, "method": "One cell of this glass, which learned potentials quenched from the melt and DFT then relaxed. One cell's values scatter about the glass's. Springs kept the hot anions from pairing. So fast a quench leaves more disorder than a real glass has, and the composition may really crystallise or unmix. VASP then calculated the cells in r²SCAN+rVV10 at one k-point, without spin. A cell counts as relaxed if no force is over 0.15 eV/Å. A learned potential proposes how the ions follow a strain or a field, and directions in which it slides are pinned. That can leave one cell's modulus a fifth too high. The moduli are Voigt's averages, an upper bound. Neighbours are counted within 1.32 times the cation's usual distance to its three nearest anions, and their means are over the cations. The mean bond length averages each kind of bond's median. The formation energy is from the elements' crystals and molecules, whose runs had their own cutoff and k-meshes, with no correction. The electrons' responses are plain r²SCAN's. The spectrum is of independent electrons on a finer mesh, with the empty bands raised by HSE06's shift. Tauc's line is fitted where α is 30,000 to 200,000 per cm, and no gap is given where it ends well below the cells' lowest transitions. The index is at 633 nm, from ε∞ in a finite field, with that spectrum's dispersion.", "check_against_measurements": {"summary": "Against measurements on dense films and bulk glasses of oxides and oxynitrides, this method's mean error, and its root-mean-square error in a change, were: density 1% low and 5% (45 cases); Young's modulus 18% low and 21% (29 cases); index 1% high and 3% (34 cases); dielectric constant κ 3% low and 37% (76 cases); Tauc gap 13% low and 23% (31 cases, and 1 with no value). Over amorphous materials of all sorts, they were 1% high and 2% for 50 bond lengths, and 1% high and 13% for 53 coordination numbers. No formation energy or thermal conductivity was compared.", "properties": {"density": {"bar": "met", "least_change_taken_as_resolved": "12%"}, "Young's modulus": {"bar": "missed, with an error in a change of 21% (23% among films), against a bar of 11% and 64% for predicting no change", "least_change_taken_as_resolved": "26%"}, "refractive index": {"bar": "missed, with an error in a change of 4.1% among films, against a bar of 3.5% and 19% for predicting no change", "least_change_taken_as_resolved": "7%"}, "dielectric constant κ": {"bar": "missed, with an error in a change of 37% (45% among films), against a bar of 15% and 90% for predicting no change", "least_change_taken_as_resolved": "57%"}, "Tauc gap": {"bar": "missed, with an error in a change of 23%, against a bar of 9% and 39% for predicting no change", "least_change_taken_as_resolved": "26%"}, "mean bond length": {"bar": "missed, with an error in a change of 2.7% among films, against a bar of 2% and 22% for predicting no change", "least_change_taken_as_resolved": "4%"}, "mean coordination number": {"bar": "missed, with an error in a change of 13% (15% among films), against a bar of 10% and 69% for predicting no change", "least_change_taken_as_resolved": "17%"}}}, "atoms_in_the_cell": {"Al": 4, "Hf": 24, "O": 66, "Si": 6}, "density_g_per_cm3": 7.392, "youngs_modulus_gpa": 106.805, "mean_coordination": 5.5, "mean_bond_length_angstrom": 2.008, "formation_energy_ev_per_atom": -3.489, "static_dielectric_constant": 13.145, "refractive_index": 1.932, "tauc_gap_ev": 5.438, "bulk_modulus_gpa": 67.562, "shear_modulus_gpa": 43.188, "electronic_dielectric_constant": 3.636, "hse06_gap_between_levels_at_gamma_ev": 4.943, "failures": [], "structure_from_the_learned_potential": {"cubic_cell_side_angstrom": 10.837, "positions_angstrom": {"Al": [[10.707, 4.686, 4.096], [1.253, 2.131, 2.311], [9.029, 9.117, 0.399], [5.581, 3.059, 7.519]], "Hf": [[1.783, 2.32, 10.153], [6.993, 8.04, 2.027], [2.216, 2.351, 5.001], [7.642, 4.689, 2.991], [8.19, 4.847, 6.027], [3.277, 5.939, 8.417], [9.958, 4.271, 0.556], [4.474, 6.445, 2.61], [2.658, 10.073, 1.142], [0.727, 8.024, 9.959], [2.218, 5.33, 0.677], [1.003, 7.02, 6.182], [10.773, 3.92, 7.677], [5.545, 0.823, 9.914], [4.907, 1.533, 2.567], [6.22, 9.386, 4.811], [5.722, 7.835, 9.845], [9.421, 10.694, 3.349], [10.431, 0.818, 6.342], [0.199, 7.292, 2.413], [7.193, 2.027, 4.654], [8.046, 1.608, 0.962], [4.862, 3.88, 10.489], [9.705, 0.718, 9.325]], "O": [[0.822, 1.098, 8.986], [5.307, 1.252, 7.803], [10.221, 9.672, 10.083], [0.227, 9.193, 3.299], [4.147, 4.754, 1.392], [9.975, 7.646, 6.637], [5.34, 9.798, 9.526], [9.197, 7.874, 1.706], [5.944, 2.177, 0.819], [9.938, 9.842, 5.282], [0.31, 6.052, 0.708], [7.353, 8.632, 0.13], [4.539, 0.068, 1.194], [7.875, 1.252, 2.905], [5.426, 8.117, 3.506], [0.601, 6.359, 4.249], [9.549, 2.103, 7.766], [9.532, 10.249, 7.612], [2.512, 9.459, 10.004], [7.7, 9.365, 3.404], [9.759, 5.192, 2.645], [10.769, 1.093, 2.769], [2.935, 4.214, 9.778], [1.154, 8.541, 1.049], [9.774, 2.135, 0.005], [3.817, 1.563, 5.898], [1.817, 8.614, 5.325], [8.539, 3.584, 4.457], [1.766, 0.985, 0.885], [4.528, 4.487, 7.082], [7.263, 6.997, 8.811], [7.605, 8.931, 6.188], [2.306, 6.682, 10.043], [6.125, 3.193, 9.156], [8.915, 10.587, 1.311], [6.828, 3.271, 6.316], [0.314, 3.876, 9.625], [0.892, 2.502, 6.531], [6.099, 3.177, 3.351], [5.764, 0.539, 4.136], [8.271, 3.544, 1.469], [2.767, 4.194, 5.198], [4.948, 5.769, 9.661], [3.078, 10.542, 7.739], [1.277, 0.358, 5.05], [7.614, 0.761, 9.954], [4.945, 9.92, 6.2], [9.885, 7.181, 9.375], [1.309, 5.461, 7.62], [3.816, 1.994, 10.093], [1.577, 8.278, 8.019], [4.781, 5.598, 4.408], [7.667, 6.018, 4.629], [8.56, 5.282, 10.473], [2.68, 9.939, 3.137], [0.817, 3.279, 3.709], [10.223, 4.771, 5.821], [3.207, 6.5, 6.369], [8.938, 5.098, 7.95], [5.063, 7.756, 0.962], [2.484, 6.558, 2.278], [3.004, 2.005, 3.035], [1.252, 3.487, 1.088], [8.918, 1.131, 5.152], [4.08, 7.918, 8.444], [6.568, 6.08, 2.082]], "Si": [[1.498, 9.738, 4.236], [9.184, 9.042, 6.474], [8.619, 6.205, 9.152], [3.896, 5.198, 5.675], [4.273, 0.355, 6.857], [2.942, 9.111, 8.475]]}}, "structure_relaxed_by_dft": {"cubic_cell_side_angstrom": 10.805, "positions_angstrom": {"Al": [[10.66, 4.652, 4.077], [1.25, 2.108, 2.283], [8.996, 9.076, 0.375], [5.58, 3.055, 7.504]], "Hf": [[1.776, 2.31, 10.109], [6.973, 8.028, 2.013], [2.203, 2.348, 4.969], [7.592, 4.672, 2.983], [8.167, 4.882, 6.01], [3.266, 5.912, 8.389], [9.926, 4.268, 0.549], [4.447, 6.438, 2.594], [2.675, 10.025, 1.125], [0.727, 7.983, 9.951], [2.209, 5.306, 0.666], [0.999, 6.973, 6.165], [10.725, 3.899, 7.656], [5.53, 0.818, 9.901], [4.915, 1.533, 2.577], [6.193, 9.339, 4.805], [5.687, 7.808, 9.8], [9.395, 10.647, 3.352], [10.434, 0.8, 6.358], [0.194, 7.253, 2.415], [7.203, 2.021, 4.673], [8.033, 1.61, 0.977], [4.862, 3.864, 10.467], [9.662, 0.712, 9.312]], "O": [[0.82, 1.108, 8.913], [5.285, 1.256, 7.79], [10.23, 9.669, 10.089], [0.221, 9.139, 3.31], [4.135, 4.743, 1.386], [9.929, 7.591, 6.613], [5.306, 9.77, 9.476], [9.156, 7.849, 1.694], [5.936, 2.189, 0.829], [9.926, 9.809, 5.296], [0.306, 6.064, 0.663], [7.322, 8.577, 0.096], [4.564, 0.075, 1.184], [7.871, 1.272, 2.92], [5.4, 8.09, 3.485], [0.603, 6.32, 4.236], [9.507, 2.092, 7.748], [9.5, 10.2, 7.622], [2.498, 9.431, 9.964], [7.676, 9.342, 3.411], [9.746, 5.193, 2.618], [10.738, 1.061, 2.72], [2.928, 4.2, 9.746], [1.17, 8.519, 1.062], [9.765, 2.121, 0.023], [3.812, 1.576, 5.866], [1.824, 8.576, 5.328], [8.527, 3.6, 4.45], [1.777, 0.972, 0.862], [4.508, 4.461, 7.064], [7.208, 6.96, 8.728], [7.576, 8.91, 6.189], [2.325, 6.672, 10.022], [6.127, 3.181, 9.138], [8.834, 10.531, 1.313], [6.823, 3.29, 6.306], [0.313, 3.875, 9.604], [0.885, 2.5, 6.496], [6.092, 3.171, 3.357], [5.768, 0.535, 4.143], [8.252, 3.543, 1.471], [2.746, 4.196, 5.163], [4.939, 5.756, 9.641], [3.041, 10.517, 7.691], [1.277, 0.351, 5.024], [7.598, 0.753, 9.937], [4.934, 9.893, 6.194], [9.797, 7.226, 9.367], [1.307, 5.435, 7.614], [3.809, 1.992, 10.063], [1.551, 8.238, 7.995], [4.79, 5.581, 4.394], [7.66, 6.043, 4.591], [8.522, 5.275, 10.439], [2.678, 9.902, 3.121], [0.799, 3.243, 3.683], [10.202, 4.764, 5.807], [3.198, 6.479, 6.349], [8.931, 5.095, 7.929], [5.009, 7.752, 0.959], [2.45, 6.527, 2.279], [3.004, 1.992, 3.01], [1.246, 3.478, 1.083], [8.923, 1.132, 5.147], [4.058, 7.893, 8.401], [6.535, 6.068, 2.058]], "Si": [[1.503, 9.693, 4.231], [9.155, 9.003, 6.479], [8.573, 6.205, 9.119], [3.889, 5.18, 5.653], [4.257, 0.367, 6.835], [2.919, 9.084, 8.43]]}}, "run_times": ["melt and quench on the learned potential PET-MAD-S 1.6 (with VASP's single points, to correct its pressure), 6 runs (98 to 103 atoms): 6,264 to 8,141 s each on 4 vCPUs (AMD EPYC).", "r²SCAN+rVV10 relaxation in VASP, 6 runs (98 to 103 atoms): 363 to 710 s each on 16 vCPUs (AMD EPYC).", "r²SCAN response to a field in VASP, 4 runs (100 to 103 atoms): 1,118 to 2,053 s each on 16 vCPUs (AMD EPYC).", "r²SCAN+rVV10 force constants in VASP, 4 runs (100 to 103 atoms): 500 to 836 s each on 16 vCPUs (AMD EPYC).", "r²SCAN+rVV10 elastic constants in VASP, 6 runs (98 to 103 atoms): 1,009 to 1,761 s each on 16 vCPUs (AMD EPYC).", "HSE06 levels in VASP, 4 runs (100 to 103 atoms): 172 to 270 s each on 16 vCPUs (AMD EPYC).", "r²SCAN optical spectrum in VASP, 4 runs (100 to 103 atoms): 547 to 976 s each on 16 vCPUs (AMD EPYC)."]}